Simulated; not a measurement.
{"subject": "Diffusion of one Al adatom on Au(111) under 3% of biaxial compression", "series": ["Adatoms on Au(111) under 3% of biaxial compression, in which the adatom changes", "Al adatoms on Au(111), under strain, in which the biaxial strain changes"], "substrate": "The cell has Au₆₄ and one adatom, in 11.25 × 11.25 Å at 60°, and is 22.6 Å high. It was cut from the fcc crystal (a = 4.101 Å in r²SCAN+rVV10), with close-packed rows along x, and its lowest 32 atoms are held. The clean slab was relaxed in each semilocal method, also from one random shake, which found nothing lower by over 0.02 eV. No other reconstruction was tried, whatever the real face does.", "method": {"r²SCAN+rVV10": "Plane-wave PAW in the DFT code, with a cutoff of 450 eV (the middle of a smooth one), 3 × 3 k-points centred on Γ, Gaussian smearing of 0.15 eV extrapolated to zero, and a dipole correction. Sites and saddles were run without spin, unless a test of each found a lower magnetic state. Each site and saddle is converged to 0.03 eV/Å on DFT's own forces, and each saddle's DFT curvature along its path is negative or nearly zero, unless a doubt says otherwise. Forces had an SCF tolerance of 1e-6 eV an atom, which is looser than the default. Each energy had the default, and the program's search for lower electronic states.", "PBEsol": "Converged in the same way at its own lattice constant (-0.4%), with a cutoff of 420 eV. Its points began at r²SCAN+rVV10's, and it had no search of its own for other sites or paths.", "RPBE": "Converged in the same way at its own lattice constant (+2.4%), with a cutoff of 420 eV. Its points began at r²SCAN+rVV10's, and it had no search of its own for other sites or paths.", "search": "The learned potential PET-MAD-S v1.6.0, corrected to this case's 23 r²SCAN+rVV10 points, proposed the structures. From 6 unlike places it found 2 sites and traced 2 paths between sites, and 4 exchanges with one surface atom, of which DFT followed the lowest if it came within about 0.6 eV of the hops. Every energy here is DFT's, but which sites a saddle joins, and the stability of each point in other directions, rest on that corrected potential.", "left_out": "The energies have no zero-point or thermal part, and no spin–orbit coupling. The cell is neutral, and the surface has no defects but those named."}, "known_errors": ["No measurement on a strained, capped, alloyed or partly covered metal was compared. Against 87 measured barriers on flat faces, mostly of metals, r²SCAN+rVV10's median error is 26% (0.08 eV), more often too high than too low, which misses our mark of 20%. Between cases that share an adatom or a substrate and differ by over 0.1 eV, it has the right order in 169 of 186 pairs, with a mean error of 47% of the mean difference. The measurements have errors too, and those of different laboratories sometimes differ severalfold. On the 67 that all three have, the median errors are 25% in r²SCAN+rVV10, 26% in PBEsol and 19% in RPBE.", "Against 26 measured adsorption energies of metal atoms, nearly all on metals, r²SCAN+rVV10's median error is 26% (0.53 eV; always guessing the measured median gives 15%), and it binds too strongly in 21. That misses our mark of 10%.", "A harder search from other starts, begun on another potential, was made for 24 random cases of this sort. It changed none of 31 barriers by over 0.03 eV, and 2 more had a value in only one of the searches. Rearranged structures are only met by chance, and it met one over 0.1 eV below the usual search's lowest in 1 of those cases. In one its lowest site was 1.6 eV (20%) higher.", "In 15 random cases on flat metals, two more layers with a finer k-mesh and more vacuum changed barriers by a mean of 0.01 eV (2% of their mean size) and at most 0.03 eV, and adsorption energies by a mean of 0.04 eV (1% or less of their mean size) and at most 0.14 eV. In 1 case the larger cell gave no barrier. In one more the two cells' lowest sites were unlike structures, 2.8 eV apart.", "In 11 random cases on flat metals, a wider cell changed barriers by a mean of 0.01 eV (3% of their mean size) and at most 0.07 eV, and adsorption energies by a mean of 0.04 eV (1% of their mean size) and at most 0.11 eV. In one more the two cells' lowest sites were unlike structures, 1.1 eV apart."], "meanings": "An adsorption energy is from the clean slab and the free atom, and is negative where the atom binds. A barrier for hopping is the highest saddle on the lowest route that was found from the adatom's lowest site to a copy of it, less that site's energy. A structure counts as rearranged, and not as a site, if an atom of the slab has left its place, or if the adatom lies over 2 Å below where it would touch the slab from above (by covalent radii). In an exchange the adatom takes a surface atom's place, and that atom becomes the adatom. Its barrier also counts from the lowest site.", "energies_eV": {"barrier for hopping, in the easiest direction": {"r²SCAN+rVV10": 0.102, "PBEsol": 0.109, "RPBE": 0.063}, "barrier for exchange with a surface atom": {"r²SCAN+rVV10": 0.299, "PBEsol": 0.391, "RPBE": 0.126}, "adsorption energy": {"r²SCAN+rVV10": -3.704, "PBEsol": -3.739, "RPBE": -3.022}}, "agreement_between_methods": ["The barrier for hopping spans 0.046 eV among these 3 methods, or 50% of their mean size.", "The adsorption energy spans 0.717 eV among these 3 methods, or 21% of their mean size.", "Of the easiest hop and exchange, the easiest hop is lower in r²SCAN+rVV10, PBEsol and RPBE.", "They agree on the sign of each energy that more than one of them gives."], "rates_per_second": {"about": "At 25, 100, 250 and 400 °C, for crossing one copy of that saddle from the site that its barrier counts from, by transition-state theory with no tunnelling or recrossing. Every method takes r²SCAN+rVV10's prefactors, which treat the adatom alone, on a held slab, as a quantum harmonic oscillator. The prefactors haven't been checked against measurements, and an error of 0.1 eV in a barrier changes a rate 49-fold at 25 °C and 5.6-fold at 400 °C.", "hopping, in the easiest direction": {"prefactor": "3.6e12, 3.6e12, 3.6e12, 3.6e12 (from vibrations of 4.8, 4.8 and 7.7 THz at the site, and 6.4 and 7.7 THz across the saddle)", "note": "The barrier is under 3 kT from 25 °C in RPBE, and from 250 °C in r²SCAN+rVV10 and PBEsol. The motion is then no longer by separate hops, and the rate is only a scale.", "r²SCAN+rVV10": "6.8e10, 1.5e11, 3.8e11, 6.2e11", "PBEsol": "5.2e10, 1.2e11, 3.2e11, 5.5e11", "RPBE": "3.1e11, 5.1e11, 8.9e11, 1.2e12", "fastest_over_slowest": "6, 4.2, 2.8, 2.2"}, "exchange with a surface atom": {"prefactor": "3.6e12, 3.6e12, 3.6e12, 3.6e12 (assumed to be that for hopping in the easiest direction, so these rates may be tenfold off or more)", "note": "The barrier is under 3 kT from 250 °C in RPBE. The motion is then no longer by separate hops, and the rate is only a scale.", "r²SCAN+rVV10": "3.2e7, 3.3e8, 4.8e9, 2.1e10", "PBEsol": "8.9e5, 1.9e7, 6.2e8, 4.3e9", "RPBE": "2.7e10, 7.2e10, 2.2e11, 4.1e11", "fastest_over_slowest": "3.0e4, 3.8e3, 3.6e2, 96"}}, "routes_in_r²SCAN+rVV10": {"barrier for hopping, in the easiest direction": "Routes of this height span the whole plane. On the corrected potential one of them has 2 moves, of 1.6 and 1.6 Å, and advances by (1.4, -2.4) Å.", "barrier for exchange with a surface atom": "On the corrected potential the Au atom that is pushed out ends 2.5 Å from where the adatom was."}, "sites_and_saddles_in_r²SCAN+rVV10": {"lowest site": {"place": "an fcc hollow (above no atom of the second layer)", "nearest_neighbours_A": "3 Au at 2.50", "height_over_the_clean_slab's_outermost_atom_A": 1.89, "most_displaced_atom_of_the_slab": "Au, by 0.09 Å", "adatom's_Bader_charge_e": 1.24, "adatom's_Hirshfeld_moment_muB": 0.0, "change_in_the_work_function_eV": -0.32, "atoms_around_the_adatom_A": "Al 0.00 0.00 0.00; Au 0.00 1.69 -1.84; Au -1.47 -0.85 -1.84; Au 1.47 -0.85 -1.84; Au -2.82 1.63 -1.84; Au 2.82 1.63 -1.84; Au 0.00 -3.26 -1.84"}, "saddle of the hop": {"energy_over_the_lowest_site_eV": 0.102, "place": "a bridge", "nearest_neighbours_A": "1 Au at 2.44, 1 Au at 2.45, 1 Au at 2.78, 1 Au at 2.90", "height_over_the_clean_slab's_outermost_atom_A": 1.81, "most_displaced_atom_of_the_slab": "Au, by 0.26 Å", "adatom's_Bader_charge_e": 1.23, "adatom's_Hirshfeld_moment_muB": 0.0, "change_in_the_work_function_eV": -0.31, "adatom's_rough_share_of_the_motion_along_the_path": 0.83, "atoms_around_the_adatom_A": "Al 0.00 0.00 0.00; Au 0.72 -1.38 -1.88; Au -0.84 1.31 -1.89; Au 1.99 1.15 -1.57; Au -2.10 -1.21 -1.58; Au 0.66 3.66 -1.79; Au 3.50 -1.26 -1.80"}, "saddle of the exchange": {"energy_over_the_lowest_site_eV": 0.299, "nearest_neighbours_A": "1 Au at 2.36, 2 Au at 2.45", "height_over_the_clean_slab's_outermost_atom_A": 1.74, "most_displaced_atom_of_the_slab": "Au, by 1.29 Å, with its neighbours 1 Al at 2.36, 2 Au at 2.70, 2 Au at 2.95 Å", "adatom's_Bader_charge_e": 1.54, "adatom's_Hirshfeld_moment_muB": 0.0, "change_in_the_work_function_eV": -0.33, "adatom's_rough_share_of_the_motion_along_the_path": 0.22, "atoms_around_the_adatom_A": "Al 0.00 0.00 0.00; Au -1.98 -1.15 -0.57; Au -0.07 1.64 -1.81; Au 1.39 -0.88 -1.81; Au -2.86 1.46 -1.65; Au -0.17 -3.21 -1.65; Au 2.76 1.59 -1.71"}, "end of the exchange": {"nearest_neighbours_A": "1 Au at 2.40, 1 Au at 2.54, 2 Au at 2.63, 1 Au at 2.67, 1 Au at 2.69, 1 Au at 2.75", "height_over_the_clean_slab's_outermost_atom_A": -0.38, "most_displaced_atom_of_the_slab": "Au, by 1.97 Å, with its neighbours 1 Al at 2.40, 1 Au at 2.69, 1 Au at 2.82, 1 Au at 2.93 Å", "place": "in the place of the atom that it pushed out", "adatom's_Bader_charge_e": 2.13, "adatom's_Hirshfeld_moment_muB": 0.0, "change_in_the_work_function_eV": -0.21, "atoms_around_the_adatom_A": "Al 0.00 0.00 0.00; Au -1.27 0.16 2.03; Au 2.49 0.04 0.51; Au 1.18 -0.81 -2.20; Au 1.08 -2.36 0.43; Au -0.25 1.62 -2.11; Au 1.06 2.44 0.44; Au -1.62 -0.80 -2.07; Au -1.71 -2.30 0.51; Au -1.74 2.45 0.46; Au -3.29 0.05 0.27; Au 2.58 1.64 -2.15; Au -0.24 -3.25 -2.14; Au -3.06 1.64 -2.17"}, "other site 1": {"energy_over_the_lowest_site_eV": 0.051, "place": "an hcp hollow (above an atom of the second layer)", "nearest_neighbours_A": "3 Au at 2.50", "height_over_the_clean_slab's_outermost_atom_A": 1.9, "most_displaced_atom_of_the_slab": "Au, by 0.09 Å", "adatom's_Bader_charge_e": 1.24, "adatom's_Hirshfeld_moment_muB": 0.0, "change_in_the_work_function_eV": -0.32, "atoms_around_the_adatom_A": "Al 0.00 0.00 0.00; Au 0.00 -1.69 -1.85; Au -1.46 0.85 -1.84; Au 1.46 0.85 -1.85; Au 2.82 -1.63 -1.86; Au -2.82 -1.63 -1.87; Au 0.00 3.26 -1.86"}}, "clean_surface": {"work_function_eV": {"r²SCAN+rVV10": 5.29, "PBEsol": 5.27, "RPBE": 5.06}, "top_layer's_d_band_centre_from_the_Fermi_level_eV": {"r²SCAN+rVV10": {"Au": -3.7}}}, "free_atom": {"moment_muB": {"r²SCAN+rVV10": 1.0, "PBEsol": 1.0, "RPBE": 1.0}}, "run_times": ["r²SCAN+rVV10 relaxation of a bulk metal in the DFT code (1 atoms): 8 s on 8 vCPUs (AMD EPYC).", "r²SCAN+rVV10 relaxation of a clean slab (64 atoms): 347 s on 16 vCPUs (AMD EPYC).", "search for sites and paths on the learned potential PET-MAD-S v1.6.0 (65 atoms): 216 s on 8 vCPUs (AMD EPYC).", "r²SCAN+rVV10 single points that steer the search in the DFT code, 3 runs (65 atoms): 12 to 26 s each on one H100.", "search for sites and paths on the learned potential PET-MAD-S v1.6.0, corrected to the DFT points so far, 5 runs (65 atoms): 249 to 365 s each on 8 vCPUs (AMD EPYC, Intel Xeon).", "r²SCAN+rVV10 points that settle a minimum, and its search for lower states, in the DFT code, 3 runs (65 atoms): 38 to 42 s each on one H100.", "r²SCAN+rVV10 points that settle a saddle, and its search for lower states, in the DFT code, 3 runs (65 atoms): 43 to 64 s each on one H100.", "r²SCAN+rVV10 single point of a clean slab, with the search for lower states, in the DFT code (64 atoms): 817 s on 16 vCPUs (AMD EPYC 9755).", "r²SCAN+rVV10 states of a free atom in the DFT code (1 atoms): 222 s on 8 vCPUs (AMD EPYC).", "r²SCAN+rVV10 single points for the adatom's vibrations in the DFT code, 2 runs (65 atoms): 22 to 26 s each on one H100.", "PBEsol relaxation of a bulk metal in the DFT code (1 atoms): 7 s on 8 vCPUs (AMD EPYC).", "PBEsol relaxation of a clean slab, 2 runs (64 atoms): 80 to 748 s each on 16 vCPUs (Intel Xeon).", "PBEsol single point of a clean slab, with the search for lower states, in the DFT code (64 atoms): 280 s on 16 vCPUs (AMD EPYC).", "PBEsol states of a free atom in the DFT code (1 atoms): 65 s on 8 vCPUs (AMD EPYC).", "PBEsol points that settle a minimum, and its search for lower states, in the DFT code, 2 runs (65 atoms): 35 to 36 s each on one H100.", "PBEsol points that settle a saddle, and its search for lower states, in the DFT code, 2 runs (65 atoms): 37 to 44 s each on one H100.", "RPBE relaxation of a bulk metal in the DFT code (1 atoms): 7 s on 8 vCPUs (AMD EPYC).", "RPBE relaxation of a clean slab, 2 runs (64 atoms): 30 to 313 s each on 16 vCPUs (Intel Xeon).", "RPBE single point of a clean slab, with the search for lower states, in the DFT code (64 atoms): 246 s on 16 vCPUs (Intel Xeon).", "RPBE states of a free atom in the DFT code (1 atoms): 41 s on 8 vCPUs (AMD EPYC).", "RPBE points that settle a minimum, and its search for lower states, in the DFT code, 2 runs (65 atoms): 29 to 35 s each on one H100.", "RPBE points that settle a saddle, and its search for lower states, in the DFT code, 2 runs (65 atoms): 36 to 50 s each on one H100."]}